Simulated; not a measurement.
{"formula": "PdN2F3", "space_group": "C2/m", "property": "orbital make-up of the electronic states", "method": {"name": "r²SCAN+rVV10, with Löwdin's projections of the states", "program": "our DFT code", "known_error": "In our tests on 61 crystals, our DFT code and VASP agreed within 0.05 eV on a centre and 1 point on a share nine times in ten, but another choice of orbitals often changes a share by 10 to 60% of itself, and typically moves a centre by 0.1 eV, or by 0.3 for an early metal's d and 0.7 for a metal's p."}, "notes": ["Our DFT code projects the states on free atoms' orbitals, made orthogonal by Löwdin's method, and our own script averages over energy, so counts and shares are approximate.", "A shell's centre is the mean energy of the middle 80% of its filled states, over all its element's atoms, and its marks are the means around their 10% and 90% points. Its count includes its share of the bonds, so a formally empty shell has one too.", "What a shell has below the lowest energy that is counted, as in the 2s bands of N, O and F, is left out, so its count can be short.", "Energies are from the valence-band top, and states are counted down to −12 eV. A shell may have gaps between its marks, so its centre is a mean and needn't be a level. Weight in a distant band can pull a mark far out, and the centre too.", "The shares of the highest filled and the lowest empty state are means over any states that are degenerate with them. Those within 0.3 eV can differ, since a flatter band nearby can outweigh that state.", "The rest of the states lies in shells that aren't named, such as most elements' outer s, or in no orbital, as between the atoms. Most metals' empty p shells aren't projected on, so their neighbours' counts and shares take in part of that weight.", "The remaining notes are on the crystal's structure and ground state.", "Without a U, the gap in r²SCAN+rVV10 of a compound with moments on an open d shell can be several times too narrow.", "r²SCAN+rVV10 can choose the wrong magnetic order, or give one to a crystal that really has none."], "values": {"filled_shells": {"Pd 4d": {"electrons_per_atom": 7.9, "centre_eV": -3.33, "lower_mark_eV": -6.5, "upper_mark_eV": -0.9}, "N 2p": {"electrons_per_atom": 3.0, "centre_eV": -6.19, "lower_mark_eV": -8.9, "upper_mark_eV": -4.6}, "F 2p": {"electrons_per_atom": 5.6, "centre_eV": -3.72, "lower_mark_eV": -6.2, "upper_mark_eV": -1.3}}, "shares_within_0.3_eV_of_the_valence_band_top_percent": {"Pd 4d": 54, "F 2p": 32, "N 2p": 4, "the rest": 9}, "shares_within_0.3_eV_of_the_conduction_band_bottom_percent": {"Pd 4d": 57, "F 2p": 31, "N 2p": 2, "the rest": 10}, "shares_of_the_highest_filled_state_percent": {"Pd 4d": 52, "F 2p": 34, "N 2p": 4, "the rest": 9}, "shares_of_the_lowest_empty_state_percent": {"Pd 4d": 57, "F 2p": 32, "N 2p": 2, "the rest": 10}}, "structure": {"cell": {"a": 11.88, "b": 4.107, "c": 7.841, "beta": 115.25}, "sites": [["Pd", "4i", 0.114, 0, 0.1948], ["N", "4i", 0.306, 0, 0.2814], ["N", "4i", 0.4047, 0, 0.3118], ["F", "4i", 0.08, 0, 0.9237], ["F", "4i", 0.1328, 0, 0.4442], ["F", "4i", 0.3858, 0, 0.8142]], "relaxed_in": "r²SCAN+rVV10", "starting_structure": "a calculated one from the Alexandria database"}, "ground_state": {"method": "r²SCAN+rVV10", "program": "our DFT code", "energy_above_hull_meV_per_atom": 111, "magnetic_order": "antiferromagnetic"}, "notes_on_the_results": {"notes": ["The remaining notes are on the crystal's structure and ground state.", "The crystal's relaxation began in space group P-1 with 12 atoms in the primitive cell, and ended within 0.03 Å of the higher symmetry of space group C2/m."]}, "run_times": {"this_property": ["Our DFT code, r²SCAN+rVV10 single point with density of states (24 atoms, 96 k-points, 640-point k-mesh for the density of states, spin-polarised): 2.0 min on 16 vCPUs (AMD EPYC)."]}}